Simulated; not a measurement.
{"formula": "Pu(SO4)2", "space_group": "R3", "property": "relaxed structure and formation energy", "method": {"name": "r²SCAN+U (U = 1 eV on Pu)", "program": "dft", "known_error": "On 18 oxides and halides of Np and Pu in our tests, each left out of the fit of its elements' energies, it missed measured formation enthalpies by 0.04 eV per atom on average, but, partly against estimated enthalpies, it put some halides 0.05 to 0.27 too low."}, "notes": ["A learned potential took the relaxation's first steps, and DFT finished it. No distortion of lower symmetry was looked for, except any that an order of spins or orbitals brings, so the crystal may be unstable against one.", "The values with spin–orbit coupling rest on a further run, with no atom moved and the spins started along c. All the others leave it out.", "The hull is built from a list of measured and predicted phases of these elements, in the same method. Most of those were relaxed by a learned potential and then loosely by DFT, which in a few left the potential's cell as it was.", "The energies of the metals with a U, and of O₂, F₂ and Cl₂, each have a shift that is fitted to measured formation enthalpies.", "The density takes Pu's mass number as 244.", "A label such as Pu1 counts that element's sites, in the structure's order.", "The formation energy is relative to Pu's fitted energy, orthorhombic S₈ and O₂'s fitted energy.", "Our list of phases has no other structure of this formula, so none was compared.", "The moments on plutonium are the spins alone, without the orbital moment, which opposes the spin and is usually as large or larger. The real moments on plutonium, and their order, may be quite different, or they may vanish.", "Plutonium has no stable isotope, so this crystal is radioactive.", "The formation energy isn't corrected for spin–orbit coupling.", "In our tests on NpO₂ and PuO₂, the gap in r²SCAN+U was 0.9 to 1.4 eV too narrow (against the measured gaps in McCleskey et al., J. Appl. Phys. 113, 013515, 2013).", "r²SCAN+U can choose the wrong magnetic order, or give one to a crystal that really has none."], "caution": "Some of these results are doubtful; see the notes after them.", "structure": {"cell": {"a": 8.422, "c": 26.446}, "sites": [["Pu", "3a", 0, 0, 0], ["Pu", "3a", 0, 0, 0.1937], ["Pu", "3a", 0, 0, 0.4897], ["S", "9b", 0.0047, 0.2962, 0.0973], ["S", "9b", 0.047, 0.6632, 0.2574], ["O", "9b", 0.0559, 0.2219, 0.4312], ["O", "9b", 0.0653, 0.8377, 0.5447], ["O", "9b", 0.08, 0.2441, 0.1431], ["O", "9b", 0.0681, 0.2351, 0.052], ["O", "9b", 0.1147, 0.2598, 0.766], ["O", "9b", 0.1439, 0.7254, 0.9043], ["O", "9b", 0.1744, 0.7488, 0.6166], ["O", "9b", 0.1943, 0.7831, 0.2892]], "relaxed_in": "r²SCAN+U (U = 1 eV on Pu)", "before_relaxation": {"source": "a guess, made by putting other elements into another crystal's structure, and relaxing or resizing it with learned potentials", "space_group": "R3", "cell": {"a": 9.041, "c": 24.277}, "sites": [["Pu", "3a", 0, 0, 0], ["Pu", "3a", 0, 0, 0.2084], ["Pu", "3a", 0, 0, 0.4964], ["S", "9b", 0.0053, 0.2855, 0.1031], ["S", "9b", 0.0512, 0.6689, 0.2701], ["O", "9b", 0.0011, 0.1971, 0.4415], ["O", "9b", 0.0273, 0.8185, 0.552], ["O", "9b", 0.0335, 0.2057, 0.1535], ["O", "9b", 0.0615, 0.2197, 0.0553], ["O", "9b", 0.0801, 0.2497, 0.7652], ["O", "9b", 0.1339, 0.6874, 0.9205], ["O", "9b", 0.1672, 0.7313, 0.6165], ["O", "9b", 0.1699, 0.74, 0.3136]]}}, "values": {"formation_energy_eV_per_atom": -2.033, "energy_above_hull_meV_per_atom": 0, "band_gap_eV": 1.59, "gap_is_direct": true, "least_direct_gap_eV": 1.59, "density_g_per_cm3": 4.01, "volume_Å3_per_atom": 16.41, "magnetic_order": "ferromagnetic", "kind_of_order_is_decided_in_this_method": true, "net_moment_μB_per_formula_unit": 4.0, "band_gap_with_spin_orbit_eV": 1.75, "dimensions_of_bonding": 3, "is_polar": true, "nearest_neighbours_Å": {"S–O": 1.42, "Pu–O": 2.22}, "neighbours": {"Pu1 and Pu2": "6 O at 2.22 to 2.25 Å [PuO₆ octahedron, angles 85 to 95°]", "Pu3": "6 O (3 at 2.25 and 3 at 2.29 Å)", "S1 and S2": "4 O at 1.42 to 1.53 Å", "O1, O2, O3, O4, O6 and O7": "1 S at 1.49 to 1.53 Å and 1 Pu at 2.22 to 2.29 Å", "O5 and O8": "1 S at 1.42 Å"}, "lowest_mixture_of_other_formulas": [{"formula": "Pu2(SO4)3", "space_group": "C2/c", "share_of_atoms": 0.515, "formation_energy_eV_per_atom": -2.27, "structure_is_by_analogy": true}, {"formula": "PuS2O9", "space_group": "P-1", "share_of_atoms": 0.364, "formation_energy_eV_per_atom": -1.876, "structure_is_by_analogy": true}, {"formula": "SO3", "space_group": "P2_1/c", "share_of_atoms": 0.121, "formation_energy_eV_per_atom": -1.228, "structure_is_from": "the Materials Project"}], "energy_above_that_mixture_meV_per_atom": -33}, "measured": ["Measured on Pu(SO4)2 (phase not stated): formation enthalpy -526 kcal/mol (298 K)."], "notes_on_the_results": {"notes": ["The crystal's relaxation moved far from the starting structure.", "Through its 6 O, each Pu shares corners with 6 S. Through its 4 O, each S shares corners with 3 Pu.", "Occupations of the f shells' natural orbitals, out of 1 for each spin, with U = 1 eV on Pu: Pu1, majority 0.99 × 4, 0.15 × 2, 0.07 and minority 0.10 × 2, 0.08, 0.04 × 2, 0.03, 0.00; Pu2, majority 0.99 × 4, 0.15 × 2, 0.10 and minority 0.10 × 2, 0.09, 0.04 × 2, 0.03, 0.00; Pu3, majority 0.99 × 4, 0.17 × 2, 0.05 and minority 0.11 × 2, 0.06, 0.04 × 2, 0.03, 0.02. These 5f orbitals are found without spin–orbit coupling, which would mix them, so the real states are combinations of them.", "The electrons with a U may settle in several states, and this is the lowest that a search found in this cell.", "The band gap is direct, at a point near k = (0, 0, 0.81). Both edges of the gap belong to the majority spin. The conduction bands are as low at the zone-boundary point k = (0, 0, 1.5), to within 0.01 eV. Here k is in the reciprocal axes of the conventional cell."]}, "run_times": {"relaxation_and_ground_state": ["The learned potential PET-OMat, first guess at the structure, which DFT may not use (33 atoms): 12 s on 4 vCPUs (Intel Xeon).", "r²SCAN+U single point, 4 runs (33 atoms, 16 k-points, spin-polarised): from 88 s (light settings) to 3.4 min on 4 vCPUs (Intel Xeon), summing to 9.9 min.", "r²SCAN+U single point, 27 runs (spin-polarised): from 24 s (33 atoms, 25 k-points, light settings) to 7.5 min (66 atoms, 16 k-points, light settings) on 16 vCPUs (Intel Xeon), summing to 78 min.", "r²SCAN+U search for the lowest filling of the orbitals, 2 runs (33 atoms, 9 k-points, spin-polarised, light settings): 2.1 to 5.4 min each on 4 vCPUs (Intel Xeon).", "r²SCAN+U relaxation, 3 runs (spin-polarised): from 1.8 min (33 atoms, 25 k-points, 2 steps) to 49 min (66 atoms, 49 k-points, 10 steps) on 16 vCPUs (Intel Xeon), summing to 56 min.", "r²SCAN+U relaxation (66 atoms, 16 k-points, spin-polarised, 20 steps): 60 min on 32 vCPUs (Intel Xeon).", "r²SCAN+U relaxation, with its SCF unconverged (66 atoms, 16 k-points, spin-polarised): 6.0 min on 16 vCPUs (Intel Xeon).", "r²SCAN+U single point with band energies, 3 runs (33 atoms, spin-polarised): from 72 s (16 k-points, bands at 16 k-points) to 3.8 min (98 k-points, bands at 35 k-points) on 16 vCPUs, summing to 7.0 min.", "r²SCAN+U+SOC single point with band energies, 2 runs (33 atoms, 16 k-points): 7.2 min (bands at 16 k-points) and 51 min (with a search for the band edges over many further k-points) on 16 vCPUs (Intel Xeon).", "Together these used 88 vCPU-hours."]}}